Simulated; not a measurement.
{"formula": "Mn2Ta2O7", "space_group": "C2/m", "property": "lattice thermal conductivity", "of": {"temperature_K": 600}, "method": {"name": "the phonons' Boltzmann equation with three-phonon, four-phonon and isotope scattering but none by spins, and wave-like tunnelling between branches, on forces from r²SCAN+U", "program": "The DFT code, phono3py 4.13 and FourPhonon 1.3, with our own scripts for the force constants", "known_error": "In our tests near 300 K, some in PBEsol, crystals that were too anharmonic for this method or had imaginary modes came out at 0.3 to 4 times the measured value."}, "notes": ["The crystal is taken as perfectly ordered, and any mixing of its elements on one kind of site, as in a solid solution, would usually lower the conductivity, and greatly if their masses differ widely.", "The forces are those of the antiferromagnetic state that was calculated, at 0 K. Heat that the spins carry is left out, and so is their scattering of phonons. That scattering would lower the lattice's part, above all where the spins are disordered. In our test at 300 K, MnF₂, MnO and MnTe, and NiO and Fe₂O₃ with a U, came out at 0.7 to 1.4 times their measured conductivities, but Cr₂O₃ at 3.4 times.", "An element's sites are numbered in the order in which the structure lists them.", "Wavevectors q are in the reciprocal axes of the conventional cell.", "The values leave out spin–orbit coupling.", "The remaining notes are on the crystal's structure and ground state.", "In our tests on oxides of divalent Mn or Ni, the gap in r²SCAN with a U was mostly too narrow, by up to 1.8 eV.", "r²SCAN+U can choose the wrong magnetic order, or give one to a crystal that really has none."], "caution": "Some of these results are doubtful; see the notes after them.", "structure": {"cell": {"a": 6.615, "b": 9.021, "c": 5.372, "beta": 100.66}, "sites": [["Mn", "4g", 0, 0.3095, 0], ["Ta", "4i", 0.256, 0, 0.391], ["O", "2c", 0, 0, 0.5], ["O", "4i", 0.4368, 0, 0.7174], ["O", "8j", 0.2263, 0.1715, 0.2019]], "relaxed_in": "r²SCAN+U (U = 1.7 eV on Mn)", "starting_structure": "a calculated one from the Alexandria database"}, "values": {"conductivity_W_per_m_K": null}, "ground_state": {"method": "r²SCAN+U", "program": "dft", "energy_above_hull_meV_per_atom": 65, "magnetic_order": "antiferromagnetic"}, "notes_on_the_results": {"notes": ["The conductivity isn't settled, since at 600 K the calculated widths of its phonons are on average 14.9% of their frequencies, and we trust this perturbation theory only up to 8%. The fitted force constants give no imaginary phonon.", "The solution itself came to 1.30 W/(m K), as a mean over directions. That and the figures below may be far off, and count as no values. In our tests, crystals that were too anharmonic mostly came out at 0.4 to 0.9 times their measured conductivities, but CuI at 4 times. The force constants were fitted to the forces in 64 randomly displaced supercells, with Born charges found by perturbation theory with PBEsol+U, on the crystal as relaxed in that, with a U of 3.9 eV on Mn.", "By direction, the solution came to 1.57 W/(m K) along a, 1.18 along b and 1.22 along c, and its principal values are 1.12, 1.18 and 1.61. The lowest lies 17° from the normal to a and b.", "The heat capacity is 2.68 MJ/(m³ K). In displacements as large as classical thermal motion's, the cubic forces are 21% of the harmonic ones. The strongest bonds set that figure, which says little of a loosely held atom. Over all the modes, most of which carry little heat, the phonons' widths are on average 14.9% of their frequencies. Four-phonon collisions make 31% of the scattering of those that carry the heat.", "Half of the heat is carried by phonons below 61 cm⁻¹, and nine tenths below 720, in a spectrum that reaches 978 and whose widest gap runs from 465 to 599. Half is carried by free paths of over 1.8 nm, in modes that hold 2.3% of the heat capacity. Half is carried by phonons that are faster than 2.2 km/s, and half by those that live longer than 0.86 ps. These medians follow whichever modes still carry the heat, so more scattering can raise them.", "By frequency, in steps of 100 cm⁻¹ from zero, the shares of the heat are 63, 11, 6, 5, 1, 0, 4 and 6%, with 5% above 800. By branch, counted from the lowest at each wavevector, the first 6 carry 23, 22, 9, 9, 2 and 2%, and the other 27 together 33%.", "These are the 8 modes with the largest shares of the heat on this mesh of 810 wavevectors, each with its number of equivalent wavevectors, its frequency, speed and lifetime, and their joint share: branch 1 at q = (0, 1/5, 1/9), ×4, 18 cm⁻¹, 1.9 km/s, 18 ps, 2.2%; branch 1 at q = (0, 1/5, 0), ×2, 15 cm⁻¹, 2.3 km/s, 18 ps, 2.0%; branch 1 at q = (1/9, 1/5, 0), ×4, 18 cm⁻¹, 2.2 km/s, 12 ps, 1.9%; branch 1 at q = (0, 0, 1/9), ×2, 15 cm⁻¹, 2.1 km/s, 20 ps, 1.6%; branch 2 at q = (1/9, 0, −1/9), ×2, 21 cm⁻¹, 2.6 km/s, 13 ps, 1.5%; branch 2 at q = (0, 0, 1/9), ×2, 17 cm⁻¹, 2.4 km/s, 11 ps, 1.2%; branch 4 at q = (1/9, 0, −1/9), ×2, 45 cm⁻¹, 5.5 km/s, 2.3 ps, 1.2%; branch 2 at q = (1/9, 0, 0), ×2, 14 cm⁻¹, 2.4 km/s, 12 ps, 1.0%. The modes nearest Γ also stand for the longer waves that the mesh misses, so their shares, and those of the lowest frequencies, depend on the mesh. The four-phonon rates are sampled at random, so the lifetime and share of a mode that is scattered mostly that way can be far off.", "It would be 31% higher without four-phonon scattering, the same with one isotope of each element, and the same by relaxation times, which treat every collision as resisting the flow. Tunnelling between modes gives 49% of it, or 0.64 W/(m K), which is left out of the shares of the heat above. Our own correction for the longest sound waves, which phono3py's mesh samples poorly, gives 5% of the conductivity. In grains of 100 nm, whose walls scatter every phonon, it is 1.26 W/(m K), or 97% as much. That includes 0.64 W/(m K) of tunnelling, which was calculated again with the walls' scattering added to the modes' widths. Of the heat in those grains, tunnelling aside, half is carried below 68 cm⁻¹ and nine tenths below 744, and the lowest three branches carry 51%. With tunnelling, the conductivity within such a grain is 1.53 W/(m K) along a, 1.13 along b and 1.17 along c. Tunnelling isn't calculated again for the mean values without four-phonon scattering and with one isotope of each element, but is held at 0.64 W/(m K).", "By the fitted force constants, the lowest optical mode at Γ is 39 cm⁻¹, moving the atoms mostly along b, with 52% of its kinetic energy on Ta and 46% on O (43% on O3); and the lowest mode of the waves that double the cell, at q = (0, 0, 1/2), is 42 cm⁻¹, moving the atoms mostly along b, with 54% of its kinetic energy on Ta and 44% on O (40% on O3). Under 40 cm⁻¹ the fit can be off by tens of cm⁻¹, and can hide a weak instability. A mode can be low because its atoms are heavy, so these shares needn't show which atom is held most loosely.", "At 600 K its phonons are strongly damped. Heat then also shifts their frequencies, which is left out, and can change the value by a third or more.", "A separate calculation of its harmonic spectrum, by frozen waves, found no imaginary mode at its own wavevectors.", "The remaining notes are on the crystal's structure and ground state.", "Learned potentials relaxed some other structures of this formula and put them higher, and DFT didn't calculate them, so one may still be lower."]}, "run_times": {"this_property": ["Drawing of randomly displaced supercells: 2 s on 4 vCPUs (AMD EPYC).", "r²SCAN+U single point, 68 runs (spin-polarised): from 13 s (66 atoms, 4 k-points) to 71 s (110 atoms, 2×2×2 k-mesh) on 16 vCPUs, summing to 36 min.", "PBEsol+U single point (22 atoms, 32 k-points, spin-polarised): 11 s on 4 vCPUs (AMD EPYC).", "PBEsol+U single point (22 atoms, 147 k-points, spin-polarised): 12 s on 16 vCPUs (AMD EPYC).", "PBEsol+U relaxation (22 atoms, 32 k-points, spin-polarised, 5 steps): 9 s on 16 vCPUs (AMD EPYC).", "PBEsol+U single point with band energies, 2 runs (22 atoms, 147 k-points, spin-polarised): 17 s (bands at 33 k-points) and 21 s (bands at 77 k-points) on 16 vCPUs (AMD EPYC).", "PBEsol+U DFPT permittivity and Born charges with their ground state (22 atoms, 32 k-points, further k-points of its own for the field's response, spin-polarised): 45 s on 16 vCPUs (AMD EPYC).", "phono3py and FourPhonon, phonon Boltzmann transport with three-phonon scattering and randomly sampled four-phonon processes, after a fit of force constants to given forces (11 atoms, 810 three-phonon q-points): 6.3 min on 16 vCPUs (AMD EPYC).", "Together these used 12 vCPU-hours."]}}